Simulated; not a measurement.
{"formula": "InGaAlSb3", "space_group": "Imm2", "property": "point defect", "of": {"defect": "O on Sb's site", "site": ["Sb", "2b", 0, 0.5, 0.5911]}, "method": {"name": "r²SCAN+rVV10 supercell at one k-point, searched from several starting structures in PBEsol, corrected for its size, and set against HSE06's band edges", "program": "VASP 6.6.1, with our DFT code for the band edges and the permittivity, and pydefect 0.10.1 for the correction"}, "notes": ["Charges from +1 to −3 were calculated, in a supercell of 54 atoms whose images lie 13.3 Å apart. There, at one mean-value k-point, away from Γ, VASP relaxed 22 defect structures with PBEsol, and then, with r²SCAN+rVV10, the best at each charge that the defect held. A relaxation stops, often at its first step in the second functional, once it is predicted to gain under 4 meV more in the first or 8 meV in the second, and that gain is counted. One that runs out of steps may have up to 50 meV left. The size correction (after Kumagai and Oba) uses a static permittivity of 14.6 to 14.9 by axis. Of three sites it is on the one that is lowest at a charge of +1, by 0.18 and 1.63 eV in PBEsol. Its other charges were started only there, and on another site its levels may differ.", "O₂ is taken as no richer than at 1000 K and 1 bar, and all else is at 0 K.", "The remaining notes are on the crystal's structure and ground state.", "Without spin–orbit coupling, a narrow gap in r²SCAN+rVV10 of a compound of Sb, Te, Hg or Tl can be too wide as well as too narrow.", "With spin–orbit coupling a gap in r²SCAN+rVV10 is usually too narrow, so it needn't be nearer the real one than the gap without."], "caution": "Some of these results are doubtful; see the notes after them.", "values": {"host_band_gap_eV": 0.95, "stable_charges": [1, -1], "further_charges_may_be_stable": true, "transition_levels": [{"charges": "+1/-1", "above_valence_band_eV": 0.08, "below_conduction_band_eV": 0.87}], "formation_energy_with_fermi_level_at_valence_band_top_eV": {"+1": 2.94, "-1": 3.09, "-2": 4.28, "-3": 5.6}, "formation_energy_with_fermi_level_in_mid_gap_eV": 2.62, "growth_for_these_energies": {"favours_the_defect": "most", "chemical_potentials_from_elements_at_0_K_eV": {"O": -5.56, "Sb": -0.4}, "in_equilibrium_with": ["the phases into which the crystal would decompose, in its place", "elemental In", "solid InAlSb₂ from Alexandria", "solid Al₂O₃ from the Materials Project", "solid InSb from the Materials Project"]}}, "structure": {"cell": {"a": 4.417, "b": 4.424, "c": 18.834}, "sites": [["In", "2a", 0, 0, 0], ["Ga", "2a", 0, 0, 0.3305], ["Al", "2a", 0, 0, 0.6705], ["Sb", "2b", 0, 0.5, 0.2509], ["Sb", "2b", 0, 0.5, 0.5911], ["Sb", "2b", 0, 0.5, 0.9095]], "relaxed_in": "r²SCAN+rVV10", "starting_structure": "a calculated one from the Materials Project"}, "ground_state": {"method": "r²SCAN+rVV10", "program": "our DFT code", "energy_above_hull_meV_per_atom": 13, "magnetic_order": "none"}, "notes_on_the_results": {"notes": ["Aligned by the mean electrostatic potential, HSE06's valence-band top lies 0.16 eV below r²SCAN+rVV10's, and its conduction-band bottom 0.17 eV above r²SCAN+rVV10's, whose gap is 0.62 eV with the supercell's settings. These values leave out spin–orbit coupling, which narrows the ground state's gap by 0.20 eV. Unless it is said below, a deep level stays put while those edges move, so its depth changes by that edge's shift.", "The level (+1/−1) takes more than one electron at once, but there the charge 0 lies 0.06 eV higher by a hydrogen-like estimate, so near that a negative U isn't shown.", "At a charge of +1, it has 2 Al at 1.75 Å, where Sb had 2 Al at 2.67 Å and 2 In at 2.80 Å (of which 2 In are now 3.91 to 3.96 Å away), and lies 0.9 Å off the site. At a charge of −1, it has 2 Al at 1.75 Å, where Sb had 2 Al at 2.67 Å and 2 In at 2.80 Å (of which 2 In are now 3.23 to 3.35 Å away), and lies 1.2 Å off the site.", "At a charge of −3 it or the atoms near it can rearrange, but the best such structure that was found misses being stable by 0.61 eV where it comes nearest: it has 2 Al at 1.72 to 1.75 Å, where Sb had 2 Al at 2.67 Å and 2 In at 2.80 Å (of which 2 In are now 3.08 to 3.17 Å away), and lies 1.4 Å off the site, and one In atom has moved 1.1 Å towards the defect's site.", "These energies put the crystal 13 meV per atom above its competing phases of other formulas, which is within the functional's error, so it is taken as level with them, which narrows the chemical potentials' range or fixes them.", "The level (+1/−1) lies so near the valence-band top that the charge +1 may not be stable. Only the nearest neighbours are listed, so longer bonds may be left out."], "on_the_method": {"known_error": "Twenty donors' levels were 0.15 eV from measured ones on average, but the seven deeper than 0.1 eV were 0.4 off and the worst 1.4; formation energies were 0.5 eV off for Schottky and Frenkel pairs, nearly all in halides, and a like calculation of neutral oxygen vacancies was 0.8 eV off."}}, "run_times": {"this_property": ["Our DFT code, r²SCAN single point, 2 runs (6 atoms): 11 s (48 k-points) and 31 s (200 k-points) on 4 vCPUs (AMD EPYC).", "Our DFT code, r²SCAN single point with band energies, 2 runs (6 atoms, 147 k-points): 13 s (bands at 4 k-points) and 29 s (bands at 110 k-points) on 4 vCPUs (AMD EPYC).", "Our DFT code, HSE06 single point with band energies (6 atoms, 72 k-points, bands at 2 k-points): 49 s on 16 vCPUs (AMD EPYC).", "Our DFT code, r²SCAN single point with band energies (6 atoms, 147 k-points, bands at 4 k-points): 10 s on 4 vCPUs (AMD EPYC).", "Our DFT code, r²SCAN DFPT Γ-point phonons, permittivity and Born charges with their ground state (6 atoms, 200 k-points, further k-points of its own for the field's response): 73 s on 16 vCPUs (AMD EPYC).", "pydefect, finite-size charge corrections, 24 runs: 2 to 3 s each on 4 vCPUs (AMD EPYC), summing to 60 s.", "Its runs, timed or not, include those on the perfect crystal, and any on an element, but not those behind its hull of competing phases."]}}